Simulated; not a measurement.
{"formula": "C6H10N8O12Sr", "space_group": "C2/c", "property": "electric field gradients and quadrupole couplings", "method": {"name": "r²SCAN+rVV10", "program": "dft", "known_error": "In our tests on 74 crystals, 83 quadrupole couplings of various elements lay typically 10% from the measured ones, and within 25% four times in five, though small ones can be far off."}, "notes": ["The gradients are for atoms at rest. Vzz is the tensor's principal value of largest size. A coupling is the size of eQVzz/h, for the isotope's tabulated quadrupole moment Q (Stone, IAEA, INDC(NDS)-0833, 2021). A site's number counts its element's sites in the structure's order.", "Our tests had no ²H, and no ¹⁴N in a molecule. Where water or a CH₃, NH₃ or NH₄ group turns, a measured coupling is an average, and can be far smaller.", "The remaining notes are on the crystal's structure and ground state.", "The gap in r²SCAN+rVV10 is typically 20 to 30% too narrow, by our tests."], "caution": "Some of these results are doubtful; see the notes after them.", "values": {"sites": {"Sr": {"Vzz_1e21_V_per_m2": 5.72, "asymmetry": 0.18, "isotope": "87Sr", "quadrupole_coupling_size_MHz": 42.2, "highest_NQR_line_MHz": 7.01}, "C1": {"Vzz_1e21_V_per_m2": 1.6, "asymmetry": 0.14}, "C2": {"Vzz_1e21_V_per_m2": 2.15, "asymmetry": 0.24}, "C3": {"Vzz_1e21_V_per_m2": -2.5, "asymmetry": 0.95}, "O1": {"Vzz_1e21_V_per_m2": -13.7, "asymmetry": 0.86, "isotope": "17O", "quadrupole_coupling_size_MHz": 8.45, "highest_NQR_line_MHz": 2.29}, "O2": {"Vzz_1e21_V_per_m2": -22.4, "asymmetry": 0.64, "isotope": "17O", "quadrupole_coupling_size_MHz": 13.9, "highest_NQR_line_MHz": 3.9}, "O3": {"Vzz_1e21_V_per_m2": -13.4, "asymmetry": 0.85, "isotope": "17O", "quadrupole_coupling_size_MHz": 8.32, "highest_NQR_line_MHz": 2.26}, "O4": {"Vzz_1e21_V_per_m2": -20.8, "asymmetry": 0.81, "isotope": "17O", "quadrupole_coupling_size_MHz": 12.9, "highest_NQR_line_MHz": 3.52}, "O5": {"Vzz_1e21_V_per_m2": -20.2, "asymmetry": 0.96, "isotope": "17O", "quadrupole_coupling_size_MHz": 12.5, "highest_NQR_line_MHz": 3.34}, "O6": {"Vzz_1e21_V_per_m2": -21.6, "asymmetry": 0.77, "isotope": "17O", "quadrupole_coupling_size_MHz": 13.4, "highest_NQR_line_MHz": 3.68}, "N1": {"Vzz_1e21_V_per_m2": -2.27, "asymmetry": 0.43, "Vzz_axis": "at 59° to its shortest bond (to O)", "isotope": "14N", "quadrupole_coupling_size_MHz": 1.12, "highest_NQR_line_MHz": 0.96}, "N2": {"Vzz_1e21_V_per_m2": -7.57, "asymmetry": 0.07, "Vzz_axis": "at 49° to its shortest bond (to C)", "isotope": "14N", "quadrupole_coupling_size_MHz": 3.74, "highest_NQR_line_MHz": 2.87}, "N3": {"Vzz_1e21_V_per_m2": -2.1, "asymmetry": 0.44, "Vzz_axis": "at 62° to its shortest bond (to O)", "isotope": "14N", "quadrupole_coupling_size_MHz": 1.04, "highest_NQR_line_MHz": 0.891}, "N4": {"Vzz_1e21_V_per_m2": -6.95, "asymmetry": 0.15, "Vzz_axis": "at 50° to its shortest bond (to C)", "isotope": "14N", "quadrupole_coupling_size_MHz": 3.43, "highest_NQR_line_MHz": 2.71}, "H1": {"Vzz_1e21_V_per_m2": 3.32, "asymmetry": 0.13, "isotope": "2H", "quadrupole_coupling_size_MHz": 0.23, "highest_NQR_line_MHz": 0.18}, "H2": {"Vzz_1e21_V_per_m2": 4.02, "asymmetry": 0.11, "isotope": "2H", "quadrupole_coupling_size_MHz": 0.278, "highest_NQR_line_MHz": 0.216}, "H3": {"Vzz_1e21_V_per_m2": 4.11, "asymmetry": 0.1, "isotope": "2H", "quadrupole_coupling_size_MHz": 0.284, "highest_NQR_line_MHz": 0.22}, "H4": {"Vzz_1e21_V_per_m2": 3.18, "asymmetry": 0.13, "isotope": "2H", "quadrupole_coupling_size_MHz": 0.22, "highest_NQR_line_MHz": 0.172}, "H5": {"Vzz_1e21_V_per_m2": 2.82, "asymmetry": 0.06, "isotope": "2H", "quadrupole_coupling_size_MHz": 0.195, "highest_NQR_line_MHz": 0.149}}}, "structure": {"cell": {"a": 16.761, "b": 6.14, "c": 14.972, "beta": 111.25}, "sites": [["Sr", "4e", 0, 0.1648, 0.25], ["C", "8f", 0.2034, 0.0231, 0.4473], ["C", "8f", 0.2034, 0.4345, 0.105], ["C", "8f", 0.22, 0.0356, 0.8166], ["O", "8f", 0.0385, 0.1692, 0.6635], ["O", "8f", 0.0652, 0.3303, 0.0297], ["O", "8f", 0.0805, 0.4773, 0.8387], ["O", "8f", 0.0868, 0.1356, 0.4791], ["O", "8f", 0.1174, 0.3382, 0.1856], ["O", "8f", 0.2033, 0.0544, 0.5985], ["N", "8f", 0.1234, 0.3647, 0.1058], ["N", "8f", 0.1602, 0.0225, 0.3518], ["N", "8f", 0.1619, 0.074, 0.5121], ["N", "8f", 0.2142, 0.4709, 0.0216], ["H", "8f", -0.0067, 0.2799, 0.6506], ["H", "8f", 0.047, 0.1507, 0.6033], ["H", "8f", 0.1038, 0.4096, 0.795], ["H", "8f", 0.1277, 0.4786, 0.9016], ["H", "8f", 0.207, 0.0558, 0.7412]], "relaxed_in": "r²SCAN+rVV10", "starting_structure": "a measured one from the Crystallography Open Database"}, "ground_state": {"method": "r²SCAN+rVV10", "program": "dft", "energy_above_hull_meV_per_atom": 471, "magnetic_order": "none"}, "notes_on_the_results": {"notes": ["By Löwdin's projections, N1's p orbital along the axis of Vzz holds 1.13 electrons, and the two across it 1.07 each on average; N2's p orbital along the axis of Vzz holds 1.53 electrons, and the two across it 1.18 each on average; N4's p orbital along the axis of Vzz holds 1.53 electrons, and the two across it 1.19 each on average. These counts move charge from anions to cations, so they compare only between sites with like neighbours, and to about 0.03 electron. In our tests such counts followed large changes of a gradient, but not always those of about 10%.", "Where the asymmetry is near 1, Vzz's sign and axis say little.", "The remaining notes are on the crystal's structure and ground state.", "Its volume ends 6% smaller than in the measured structure from which it began. The calculation leaves out thermal and zero-point expansion."]}, "run_times": {"this_property": ["r²SCAN+rVV10 single point with electric field gradients (74 atoms, 72 k-points): 34 s on 16 vCPUs (AMD EPYC).", "r²SCAN+rVV10 single point (74 atoms, 72 k-points): 52 s on 16 vCPUs (AMD EPYC).", "Together these used 23 vCPU-minutes."]}}